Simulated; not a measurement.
{"series": "Crystals of Bi with 3 ligands bound by 2 S", "what_changes": "the ligands, or the crystal's form", "about": "These values are gathered from the members' own records, and the series may have further members that aren't given here. A pair of members is compared in the methods that have both. The methods disagree on it if two put it in opposite orders, each by more than any stated margin, and it's otherwise too close to tell if one is within that margin. Signs are counted likewise. A percentage is null where the mean size is within the margin. Agreement between methods doesn't show that they're right.", "quantities": [{"quantity": "the static energy of sublimation, in kJ/mol", "methods_and_checks": ["Plane-wave PAW DFT in VASP 6.6.1, at 520 eV, without spin–orbit coupling. rev-vdW-DF2 relaxed the crystal, with its cell and in its starting symmetry unless a mode at Γ proved clearly unstable, and the free molecule. r²SCAN-D4, r²SCAN+rVV10 and, in all but the dearest crystals, PBE0-D4 are single points on those structures. The compound is taken to stay this crystal and to evaporate whole: melting, other crystal forms, the loss of a ligand and decomposition weren't calculated, so a value doesn't show that it can be sublimed. In a check against measurements, rev-vdW-DF2 met our marks for enthalpies and temperatures, but missed our mark for changes between like compounds. They're mostly halides, carbonyls, cyclopentadienyls and β-diketonates, with no amide or alkoxide. Some vibrations, single points and gases' shapes were redone after its first scores. On 69 measured crystals the enthalpy's mean error was 13% in rev-vdW-DF2, 13% in r²SCAN-D4, 19% in r²SCAN+rVV10 and 11% in PBE0-D4, with biases of +8%, +3%, +17% and +3%. Part of that is the measurements', as two of one compound differ by 13% on average, in the 39 that have several. In rev-vdW-DF2 the change between 92 like pairs was off by 14 kJ/mol (81% of its mean size), with the right sign in 40 of the 53 changes of 10 kJ/mol or more. On 29, the kelvins at which a measured pressure is reached were off by 8%, 12%, 8% and 12%, in that order of methods, and the pressures by a mean 1.0, 1.6, 1.0 and 1.7 powers of ten. For the 16 metal-organics, hypothetical packings included, log10 of the calculated pressure over the measured one averaged +1.2, +1.9, +0.1 and +2.4, and 9 M(acac)3's entropies of sublimation were 12 to 20% too high, which r²SCAN+rVV10's high enthalpies offset. Hypothetical packings were off by 24% in 25 enthalpies and 15% in 6 temperatures, in rev-vdW-DF2. The worst temperature, ZrBr4's, was off by -44%."], "members": [{"member": "Bi(C7H14NS2)3 (C7H14NS2 is CCCCN(CC)C(=S)[S-]) in P-1, COD 2201730", "note": "Free Bi(C7H14NS2)3 has 1 mode under 15 cm⁻¹ in size. Unless it's only a group's turning, such a mode swings too far in the harmonic model, and each may overstate the pressure two to four times.", "rev-vdW-DF2": 260.7, "r²SCAN-D4": 232.4, "r²SCAN+rVV10": 261.2, "PBE0-D4": 234.1}, {"member": "Bi(C8H18PS2)3 (C8H18PS2 is CC(C)CP(=S)([S-])CC(C)C) in P2_1/c, COD 2226321", "rev-vdW-DF2": 202.4, "r²SCAN-D4": 172.8, "r²SCAN+rVV10": 199.5, "PBE0-D4": 174.1}], "agreement": {"margin": 2.0, "all methods": {"on_each_member's_sign": {"agree": 2, "disagree": 0}, "on_each_pair's_order": {"agree": 1, "disagree": 0}}, "r²SCAN-D4 against rev-vdW-DF2": {"on_each_member's_sign": {"agree": 2, "disagree": 0}, "on_each_pair's_order": {"agree": 1, "disagree": 0}, "mean_difference": -28.9, "mean_absolute_difference_as_percent_of_the_mean_size": 12.5, "mean_absolute_difference_in_changes_between_members_as_percent_of_their_mean_size": 2.2}, "r²SCAN+rVV10 against rev-vdW-DF2": {"on_each_member's_sign": {"agree": 2, "disagree": 0}, "on_each_pair's_order": {"agree": 1, "disagree": 0}, "mean_difference": -1.2, "mean_absolute_difference_as_percent_of_the_mean_size": 0.7, "mean_absolute_difference_in_changes_between_members_as_percent_of_their_mean_size": 5.8}, "PBE0-D4 against rev-vdW-DF2": {"on_each_member's_sign": {"agree": 2, "disagree": 0}, "on_each_pair's_order": {"agree": 1, "disagree": 0}, "mean_difference": -27.5, "mean_absolute_difference_as_percent_of_the_mean_size": 11.9, "mean_absolute_difference_in_changes_between_members_as_percent_of_their_mean_size": 2.9}}}]}